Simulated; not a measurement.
{"formula": "Sr2Au2In3", "space_group": "C2/m", "property": "electric field gradients and quadrupole couplings", "method": {"name": "r²SCAN", "program": "dft", "known_error": "These runs use's own PAW data, which differ from the ground state's."}, "notes": ["The gradients are for atoms at rest. Vzz is the tensor's principal value of largest size. A coupling is the size of eQVzz/h, for the isotope's tabulated quadrupole moment Q (Stone, IAEA, INDC(NDS)-0833, 2021). A site's number counts its element's sites in the structure's order.", "Spin–orbit coupling is left out, which can move the gradients at and beside Au and In. In our tests it moved some heavy elements' by next to nothing, and Bi's in Bi₂Se₃ by over half.", "At Sr, In1 and In2, a coarser mesh of k-points may change the gradient by up to a quarter, or by 0.04 × 10²¹ V/m² where it is small."], "caution": "Some of these results are doubtful; see the notes after them.", "values": {"sites": {"Sr": {"Vzz_1e21_V_per_m2": -3.5, "asymmetry": 0.97, "isotope": "87Sr", "quadrupole_coupling_size_MHz": 25.8, "highest_NQR_line_MHz": 3.95}, "Au": {"Vzz_1e21_V_per_m2": 10.7, "asymmetry": 0.56, "Vzz_axis": "along a", "isotope": "197Au", "quadrupole_coupling_size_MHz": 142, "highest_NQR_line_MHz": 74.6}, "In1": {"Vzz_1e21_V_per_m2": 5.06, "asymmetry": 0.01, "isotope": "115In", "quadrupole_coupling_size_MHz": 94.5, "highest_NQR_line_MHz": 15.8}, "In2": {"Vzz_1e21_V_per_m2": 6.89, "asymmetry": 0.35, "isotope": "115In", "quadrupole_coupling_size_MHz": 129, "highest_NQR_line_MHz": 21.2}}}, "structure": {"cell": {"a": 11.403, "b": 4.58, "c": 7.87, "beta": 115.88}, "sites": [["Sr", "4i", 0.3581, 0, 0.2163], ["Au", "4i", 0.352, 0, 0.7809], ["In", "2a", 0, 0, 0], ["In", "4i", 0.1247, 0, 0.4378]], "relaxed_in": "r²SCAN", "starting_structure": "a calculated one from the Alexandria database"}, "ground_state": {"method": "r²SCAN", "program": "dft", "energy_above_hull_meV_per_atom": 76, "magnetic_order": "none"}, "notes_on_the_results": {"notes": ["By Löwdin's projections in the DFT code, Au's d orbitals hold 9.63 electrons, and dxy + dx²−y² − (dxz + dyz)/2 − dz² is −0.03, with z along the axis of Vzz. These counts move charge from anions to cations, so they compare only between sites with like neighbours, and to about 0.03 electron. A positive imbalance makes Vzz more positive, but uneven p orbitals, which aren't counted, often outweigh it.", "The gradient at Au is less sure than the known error says. Those of linear gold(I) were 11 to 38% too small, and those of square-planar gold(III) up to 1.9 mm/s off, most of all where the measured one is near zero.", "Where the asymmetry is near 1, Vzz's sign and axis say little."]}, "run_times": {"this_property": ["r²SCAN single point with electric field gradients (7 atoms, 2,112 k-points): 38 s on 16 vCPUs (Intel Xeon).", "r²SCAN single point with electric field gradients on a coarser k-mesh as a check (7 atoms, 980 k-points): 38 s on 4 vCPUs (Intel Xeon).", "r²SCAN single point (7 atoms, 525 k-points): 11 s on 16 vCPUs (AMD EPYC).", "Together these used 16 vCPU-minutes."]}}